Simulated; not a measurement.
{"formula": "Ca3Cu2Zn2As4", "space_group": "P-3m1", "property": "dielectric response", "method": {"name": "r²SCAN perturbation theory, at 0 K", "program": "dft", "known_error": "In our tests against measurements, in r²SCAN, electronic permittivities were typically 5% off (81 crystals)."}, "caution": "Some of these results are doubtful; see the notes after them.", "values": {"static_permittivity": null, "electronic_permittivity": null, "ionic_permittivity": null, "refractive_index": null, "principal_refractive_indices": null, "birefringence": null, "reflectance_below_the_gap": null, "electronic_polarisability_Å3_per_formula_unit": null, "static_permittivity_tensor": null, "electronic_permittivity_tensor": null, "born_charges_e": null, "infrared_active_frequencies_cm-1": null, "permittivity_that_each_adds": null, "other_optical_frequencies_cm-1": null, "highest_polar_longitudinal_frequency_cm-1": null}, "structure": {"cell": {"a": 4.155, "c": 14.911}, "sites": [["Ca", "1a", 0, 0, 0], ["Ca", "2c", 0, 0, 0.2661], ["Cu", "2d", "1/3", "2/3", 0.1347], ["Zn", "2d", "1/3", "2/3", 0.5616], ["As", "2d", "1/3", "2/3", 0.3876], ["As", "2d", "1/3", "2/3", 0.8669]], "relaxed_in": "r²SCAN", "starting_structure": "a calculated one from the Open Quantum Materials Database"}, "ground_state": {"method": "r²SCAN", "program": "dft", "energy_above_hull_meV_per_atom": 0, "magnetic_order": "none"}, "notes_on_the_results": {"notes": ["The k-mesh may be coarse for the vibrations. It wasn't refined further, since a small error in their forces would change the static permittivity by under 4%.", "The numbers that follow are only as calculated, and are too unsure to count as results. In r²SCAN the least direct gap is only 0.21 eV, under our limit of 0.3 eV, below which the response to a field may not be converged.", "Electronic permittivity ε∞, with the ions held: 12.49 in the plane of a and b and 10.26 along c, with a mean of 11.75. Well below the gap and above the vibrations, the mean gives a refractive index of 3.428, and the birefringence is 0.331, with the lower index for a field along c. The least direct gap is only 0.21 eV in r²SCAN, whose gaps are usually too narrow, so the electronic permittivity and the figures that grow with it may be too large. In our tests r²SCAN's ε∞ was 7% above measurement in GaAs, but 29% in Cu₂O, whose band edge has d states.", "Born charges in e, as means over directions: Ca1 +2.58 (principal values +2.28, +2.28 and +3.17), Ca2 +2.54 (principal values +2.27, +2.27 and +3.08), Cu +0.37 (principal values −0.05, +0.58 and +0.58), Zn +1.82 (principal values +1.43, +2.02 and +2.02), As1 −3.14, As2 −2.89.", "Static permittivity, with the ions free and the cell held: 18.7 in the plane of a and b and 21.2 along c, with a mean of 19.5. Of the 7.75 that the ions add to the mean permittivity, 2.64 comes from the vibration at 172 cm⁻¹ (kinetic energy 46% Ca, 35% As and 13% Zn), 2.29 from that at 194 cm⁻¹ (53% As, 36% Zn and 10% Ca) and 1.21 from that at 160 cm⁻¹ (73% Ca and 14% Cu). The lowest vibration that adds 0.1 or more is at 81 cm⁻¹ (41% Cu, 31% As and 24% Zn), and adds 0.11. The polar vibrations' mean frequency, weighted by what each adds and taken over inverse squares, is 163 cm⁻¹.", "Optical vibrations at Γ, without the longitudinal shift, run from 47 to 249 cm⁻¹, and number 30. The lowest optical vibration's kinetic energy is 47% As, 27% Zn, 14% Ca and 12% Cu, and the highest one's 76% Ca and 21% As. With the field that a long polar wave brings, the highest frequency in any direction is 249 cm⁻¹, and that vibration's kinetic energy is 93% Ca.", "The remaining notes are on the crystal's structure and ground state.", "In r²SCAN, a gap as narrow as this crystal's is often half the real one, or less."]}, "run_times": {"this_property": ["r²SCAN DFPT Γ-point phonons, permittivity and Born charges with their ground state (11 atoms, 225 k-points, further k-points of its own for the field's response): 2.6 min on 16 vCPUs (AMD EPYC)."]}}